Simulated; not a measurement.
{"formula": "Ti6Ga2Al", "space_group": "P-62m", "property": "altermagnetism and spin splitting", "method": {"name": "r²SCAN", "program": "dft", "known_error": "Its classing of a given order agreed with a second analysis for all 137 antiferromagnets in our tests, so it is as sure as the calculated order and structure."}, "caution": "The crystal's structure or ground state is in some doubt; see the notes after the results.", "values": {"is_altermagnet": false, "largest_spin_moment_within_a_sphere_μB": 0.71}, "structure": {"cell": {"a": 7.357, "c": 3.218}, "sites": [["Ti", "3f", 0.2835, 0, 0], ["Ti", "3g", 0.614, 0, 0.5], ["Ga", "2c", "1/3", "2/3", 0], ["Al", "1b", 0, 0, 0.5]], "relaxed_in": "r²SCAN", "starting_structure": "a calculated one from the Alexandria database"}, "ground_state": {"method": "r²SCAN", "program": "dft", "energy_above_hull_meV_per_atom": 85, "magnetic_order": "antiferromagnetic"}, "notes_on_the_results": {"notes": ["In the calculated order, spins are opposed in all of the Ti1–Ti1 pairs at 3.22 Å and in none at 3.61 Å. An element's sites are numbered as they come in the structure. The real crystal's pattern can be another.", "It isn't an altermagnet, since a translation takes one spin's atoms to the other's, which makes the two spins' bands the same at every k-point. None of the orders that were searched is one.", "The remaining notes are on the crystal's structure and ground state.", "Only some starts reach its moments, and DFT often gives such a metal moments that the real one lacks, so this one's may not be real."]}}